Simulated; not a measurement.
{"formula": "Ba2YInS5", "space_group": "Cmc2_1", "property": "dielectric response", "method": {"name": "r²SCAN perturbation theory for the field, and r²SCAN+rVV10 finite displacements for the vibrations, at 0 K", "program": "dft", "known_error": "In our tests against measurements, in r²SCAN, electronic permittivities of main-group and closed-shell compounds were typically 4% too high (65 crystals), and static ones under 20 were 4% off (85, mostly measured at room temperature)."}, "notes": ["The indices and the reflectance, at normal incidence, hold well below the gap and above the vibrations, and the polarisability is by Clausius and Mossotti's relation. A single permittivity is a mean over directions, and the single index and the reflectance follow from the mean electronic permittivity. The principal indices are listed lowest first, and the birefringence is their spread.", "Tensors have x along a and y in the plane of a and b, and a Born tensor is that of the atom at its site's listed position, with a row for each direction of the field. An element's sites are numbered in the structure's order.", "The listed frequencies are harmonic, at Γ and transverse, with each degenerate set given once. Stability away from Γ wasn't calculated.", "The static permittivity is for a cell that keeps its shape, so it leaves out any part from a piezoelectric strain.", "The remaining notes are on the crystal's structure and ground state.", "The gap in r²SCAN+rVV10 is typically 20 to 30% too narrow, by our tests."], "values": {"static_permittivity": 12.7, "electronic_permittivity": 5.34, "ionic_permittivity": 7.38, "refractive_index": 2.31, "principal_refractive_indices": [2.285, 2.297, 2.348], "birefringence": 0.063, "reflectance_below_the_gap": 0.157, "electronic_polarisability_Å3_per_formula_unit": 33.7, "static_permittivity_tensor": [[12.9, 0, 0], [0, 13.5, 0], [0, 0, 11.7]], "electronic_permittivity_tensor": [[5.52, 0, 0], [0, 5.27, 0], [0, 0, 5.22]], "born_charges_e": [{"site": "Ba1", "mean": 2.66, "tensor": [[2.46, 0, 0], [0, 2.64, 0.33], [0, 0.35, 2.86]]}, {"site": "Ba2", "mean": 2.73, "tensor": [[2.68, 0, 0], [0, 2.69, -0.25], [0, 0.07, 2.84]]}, {"site": "Y", "mean": 3.51, "tensor": [[4.3, 0, 0], [0, 3.55, -0.18], [0, -0.2, 2.69]]}, {"site": "In", "mean": 2.84, "tensor": [[3.04, 0, 0], [0, 3.03, 0.09], [0, 0.17, 2.44]]}, {"site": "S1", "mean": -2.12, "tensor": [[-2.66, 0, 0], [0, -2.11, -0.11], [0, 0.05, -1.58]]}, {"site": "S2", "mean": -2.56, "tensor": [[-3.22, 0, 0], [0, -1.87, 0.06], [0, 0.04, -2.59]]}, {"site": "S3", "mean": -2.4, "tensor": [[-2.53, 0, 0], [0, -2.48, -0.02], [0, -0.09, -2.18]]}, {"site": "S4", "mean": -2.53, "tensor": [[-2.13, 0, 0], [0, -3.04, -0.06], [0, -0.14, -2.41]]}, {"site": "S5", "mean": -2.14, "tensor": [[-1.94, 0, 0], [0, -2.41, 0.02], [0, 0, -2.07]]}], "infrared_active_frequencies_cm-1": [51, 51, 59, 66, 69, 74, 77, 81, 85, 87, 91, 99, 102, 110, 120, 129, 141, 168, 176, 178, 179, 180, 183, 189, 199, 203, 214, 214, 225, 238, 245, 255, 264, 266, 275, 277, 281, 285, 295, 299, 341, 357], "permittivity_that_each_adds": [0.0, 0.28, 0.05, 0.0, 0.03, 0.12, 0.03, 0.01, 0.17, 0.36, 0.0, 0.0, 0.01, 0.55, 0.37, 0.02, 0.08, 0.13, 0.13, 0.58, 0.09, 1.49, 0.1, 0.0, 0.09, 0.55, 0.51, 0.45, 0.52, 0.01, 0.15, 0.01, 0.02, 0.0, 0.08, 0.11, 0.03, 0.01, 0.01, 0.14, 0.07, 0.01], "other_optical_frequencies_cm-1": [57, 62, 73, 91, 171, 174, 182, 224, 300], "highest_polar_longitudinal_frequency_cm-1": 359}, "structure": {"cell": {"a": 4.12, "b": 17.97, "c": 12.887}, "sites": [["Ba", "4a", 0, 0.115, 0], ["Ba", "4a", 0, 0.1343, 0.3705], ["Y", "4a", 0, 0.2121, 0.6645], ["In", "4a", 0, 0.4518, 0.2411], ["S", "4a", 0, 0.0508, 0.6323], ["S", "4a", 0, 0.2893, 0.0269], ["S", "4a", 0, 0.3154, 0.3087], ["S", "4a", 0, 0.3581, 0.6821], ["S", "4a", 0, 0.4944, 0.9116]], "relaxed_in": "r²SCAN+rVV10", "starting_structure": "a calculated one from the Alexandria database"}, "ground_state": {"method": "r²SCAN+rVV10", "program": "dft", "energy_above_hull_meV_per_atom": 5, "magnetic_order": "none"}, "notes_on_the_results": {"notes": ["Of the 7.38 that the ions add to the mean permittivity, 1.49 comes from the vibration at 180 cm⁻¹ (kinetic energy 82% S and 12% Y). The lowest vibration that adds 0.1 or more is at 51 cm⁻¹ (32% Ba, 28% S, 21% In and 19% Y), and adds 0.28. The polar vibrations' mean frequency, weighted by what each adds and taken over inverse squares, is 130 cm⁻¹.", "The lowest optical vibration's kinetic energy is 51% In, 33% Ba and 12% S, and the highest one's 77% S and 23% In."]}, "run_times": {"this_property": ["r²SCAN+rVV10 finite-difference Γ-point phonons with their ground state (18 atoms, 40 k-points): 2.8 min on 16 vCPUs (AMD EPYC).", "r²SCAN DFPT permittivity and Born charges with their ground state (18 atoms, 40 k-points, further k-points of its own for the field's response): 37 s on 16 vCPUs (AMD EPYC).", "Together these used 55 vCPU-minutes."]}}